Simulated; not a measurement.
{"formula": "VMnAlB2", "space_group": "Amm2", "property": "magnetic ground state among collinear orders", "method": {"name": "r²SCAN", "program": "dft", "known_error": "On metals of V to Ni other than oxides and halides in our tests, it told rightly whether a magnet has a net moment or is an antiferromagnet in 82 of 96, made strong magnets' net moments 14% too large on average, and gave moments to 13 of 22 that have no magnetic order. Its competing phases and elements may have used any of our builds. Put on one zero, their energies agreed within 0.13 meV per atom in nine of ten, but about one magnetic run in fifty ended in another state."}, "notes": ["The moments are spins alone, and a site's is that within a sphere whose radius is about 0.4 of its atom's shortest bond.", "Plain r²SCAN's moments in the antiferromagnetic metals that we tested were about right where the measured ones are large, but 1 to 2 μB too high where those are about 2 μB or less. Plain r²SCAN also gives moments, small or large, to many metals that have no magnetic order."], "caution": "Some of these results are doubtful; see the notes after them.", "values": {"magnetic_order": "antiferromagnetic", "kind_of_order_is_decided_in_this_method": true, "net_moment_μB_per_formula_unit": 0.0, "site_moments_μB": {"V": [0.09, -0.09], "Mn": [2.57, -2.57]}, "list_of_orders": [{"order": "the ground state's order (spins opposed in all of the Mn–Mn pairs at 2.97 Å, none at 3.07 Å and half at 5.65 Å)", "energy_meV_per_magnetic_atom": -95}, {"order": "parallel spins", "energy_meV_per_magnetic_atom": 0}, {"order": "spins opposed in none of the Mn–Mn pairs at 2.97 Å, none at 3.07 Å and all at 5.65 Å", "energy_meV_per_magnetic_atom": 0.9}, {"order": "spins opposed in all of the Mn–Mn pairs at 2.97 Å, all at 3.07 Å and half at 5.65 Å", "energy_meV_per_magnetic_atom": 14.0}]}, "structure": {"cell": {"a": 3.072, "b": 2.952, "c": 10.975}, "sites": [["V", "2a", 0, 0, 0], ["Mn", "2a", 0, 0, 0.2934], ["Al", "2b", 0.5, 0, 0.6483], ["B", "2b", 0.5, 0, 0.4427], ["B", "2b", 0.5, 0, 0.8555]], "relaxed_in": "r²SCAN", "starting_structure": "a calculated one from the Open Quantum Materials Database"}, "ground_state": {"method": "r²SCAN", "program": "dft", "energy_above_hull_meV_per_atom": 81}, "notes_on_the_results": {"notes": ["By their coarse meshes of k-points, the list's energies can be several meV off.", "Spins are opposed in all of the Mn–Mn pairs at 2.95 Å and in none at 3.07 Å. The spins form alternating (011) layers, 2.9 Å apart.", "This is the lowest state found from 12 collinear starts. The list's distances and energies, per Mn, are from rougher runs with fewer k-points, on the structure relaxed from parallel spins. With the two compared states relaxed and with the full k-points, this state lies 109 meV per Mn below parallel spins. The list leaves out further states, from +47 up."]}}